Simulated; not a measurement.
{"formula": "Cs3Rb3Zn2O5", "space_group": "Cm", "property": "electric field gradients and quadrupole couplings", "method": {"name": "r²SCAN", "program": "dft", "known_error": "In our tests on 74 crystals, 83 quadrupole couplings of various elements lay typically 10% from the measured ones, and within 25% four times in five, though small ones can be far off."}, "notes": ["The gradients are for atoms at rest. Vzz is the tensor's principal value of largest size. A coupling is the size of eQVzz/h, for the isotope's tabulated quadrupole moment Q (Stone, IAEA, INDC(NDS)-0833, 2021). A site's number counts its element's sites in the structure's order.", "The remaining notes are on the crystal's structure and ground state.", "The gap of an oxide of Zn, Cd, In or tetravalent Sn in r²SCAN is often half the real one."], "caution": "Some of these results are doubtful; see the notes after them.", "structure": {"cell": {"a": 7.216, "b": 12.195, "c": 7.072, "beta": 94.92}, "sites": [["Cs", "2a", 0, 0, 0], ["Cs", "4b", 0.1504, 0.2595, 0.3262], ["Rb", "2a", 0.3002, 0, 0.6498], ["Rb", "4b", 0.1483, 0.2824, 0.8196], ["Zn", "2a", 0.448, 0, 0.1457], ["Zn", "2a", 0.8332, 0, 0.5257], ["O", "2a", 0.5907, 0, 0.3888], ["O", "4b", 0.3615, 0.1321, 0.0321], ["O", "4b", 0.4458, 0.3676, 0.6073]], "relaxed_in": "r²SCAN", "starting_structure": "a calculated one from the Open Quantum Materials Database"}, "values": {"sites": {"Cs1": {"Vzz_1e21_V_per_m2": -4.74, "asymmetry": 0.93, "isotope": "133Cs", "quadrupole_coupling_size_MHz": 0.393, "highest_NQR_line_MHz": 0.076}, "Cs2": {"Vzz_1e21_V_per_m2": -4.74, "asymmetry": 0.62, "isotope": "133Cs", "quadrupole_coupling_size_MHz": 0.393, "highest_NQR_line_MHz": 0.081}, "Rb1": {"Vzz_1e21_V_per_m2": 5.12, "asymmetry": 0.97, "isotope": "87Rb", "quadrupole_coupling_size_MHz": 16.5, "highest_NQR_line_MHz": 9.48}, "Rb2": {"Vzz_1e21_V_per_m2": -4.41, "asymmetry": 0.5, "isotope": "87Rb", "quadrupole_coupling_size_MHz": 14.2, "highest_NQR_line_MHz": 7.42}, "Zn1": {"Vzz_1e21_V_per_m2": 20.2, "asymmetry": 0.17, "Vzz_axis": "at 88° to its shortest bond (to O)", "isotope": "67Zn", "quadrupole_coupling_size_MHz": 59.5, "highest_NQR_line_MHz": 17.7}, "Zn2": {"Vzz_1e21_V_per_m2": 20.3, "asymmetry": 0.19, "Vzz_axis": "at 88° to its shortest bond (to O)", "isotope": "67Zn", "quadrupole_coupling_size_MHz": 59.8, "highest_NQR_line_MHz": 17.8}, "O1": {"Vzz_1e21_V_per_m2": -7.56, "asymmetry": 0.93, "isotope": "17O", "quadrupole_coupling_size_MHz": 4.68, "highest_NQR_line_MHz": 1.25}, "O2": {"Vzz_1e21_V_per_m2": 5.23, "asymmetry": 0.45, "isotope": "17O", "quadrupole_coupling_size_MHz": 3.24, "highest_NQR_line_MHz": 0.937}, "O3": {"Vzz_1e21_V_per_m2": 5.04, "asymmetry": 0.58, "isotope": "17O", "quadrupole_coupling_size_MHz": 3.12, "highest_NQR_line_MHz": 0.884}}}, "ground_state": {"method": "r²SCAN", "program": "dft", "energy_above_hull_meV_per_atom": 14, "magnetic_order": "none"}, "notes_on_the_results": {"notes": ["Where the asymmetry is near 1, Vzz's sign and axis say little."]}, "run_times": {"this_property": ["r²SCAN single point with electric field gradients (13 atoms, 120 k-points): 50 s on 4 vCPUs (Intel Xeon)."]}}